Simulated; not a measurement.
{"formula": "YPO4·2H2O", "space_group": "C2/c", "property": "Seebeck coefficient against doping and temperature", "of": {"carriers": "electrons"}, "method": {"name": "Boltzmann equation at a constant relaxation time, on r²SCAN's bands with spin–orbit coupling and without rVV10", "program": "The DFT code and BoltzTraP2 26.3.1", "known_error": "In our only tests with gaps over 1 eV in r²SCAN, on three oxides and TiCoSb, whose gaps reach 2.2 eV, it fell short of all 14 measured coefficients, typically by a third."}, "notes": ["BoltzTraP2 interpolated the bands from 108 k-points that symmetry leaves distinct, and misses further points near the edges by about 3 meV.", "Each mass is that of one parabolic band with as many electrons and the same conductivity or Seebeck coefficient.", "The values without an axis are for grains of all orientations side by side. In so low a symmetry the axes are the conductivity's principal ones, which are found anew at each doping and temperature.", "While one sign of carrier conducts, the coefficient depends on how the relaxation time changes with energy, and not on its length. The second set of values has scattering in proportion to the density of states, which in doped crystals missed measurements by more, nearly always falling short, and sometimes had the wrong sign.", "The highest power factor is sought among the dopings of 10¹⁷ to 10²¹ per cm³ that give the coefficient the carriers' own sign, and leave the Fermi level within 0.5 eV of the gap.", "Doping only moves the Fermi level in the static crystal's bands, which is crude at 10²¹ per cm³. Phonon drag and polarons are left out, and whether the crystal can be so doped or so heated isn't calculated.", "The remaining notes are on the crystal's structure and ground state.", "The gap in r²SCAN+rVV10 is typically 20 to 30% too narrow, by our tests."], "values": {"net_doping_per_cm3": [1e+18, 1e+19, 1e+20, 1e+21], "seebeck_coefficient_microvolt_per_K": {"300 K": [-421, -229, -75, -31], "600 K": [-518, -322, -147, -60], "900 K": [-612, -414, -229, -99]}, "seebeck_coefficient_with_scattering_by_density_of_states_microvolt_per_K": {"300 K": [-368, -182, -40, 100], "600 K": [-461, -266, -89, 52], "900 K": [-544, -347, -159, 0]}, "seebeck_coefficient_by_axis_microvolt_per_K": {"best conducting": {"300 K": [-424, -232, -81, -49], "600 K": [-527, -332, -158, -80], "900 K": [-626, -429, -245, -118]}, "second": {"300 K": [-423, -231, -76, -19], "600 K": [-520, -324, -148, -48], "900 K": [-610, -413, -226, -88]}, "third": {"300 K": [-417, -224, -66, -6], "600 K": [-505, -309, -130, -33], "900 K": [-592, -395, -209, -77]}}, "conductivity_over_relaxation_time_1e18_per_ohm_m_s": {"300 K": [0.047, 0.47, 4.3, 12], "600 K": [0.038, 0.37, 3.1, 10], "900 K": [0.02, 0.19, 1.7, 7.8]}, "conductivity_over_relaxation_time_by_axis_1e18_per_ohm_m_s": {"best conducting": {"300 K": [0.05, 0.5, 4.8, 17], "600 K": [0.042, 0.42, 3.6, 14], "900 K": [0.023, 0.23, 2.0, 11]}, "second": {"300 K": [0.047, 0.47, 4.3, 12], "600 K": [0.038, 0.38, 3.1, 10], "900 K": [0.02, 0.2, 1.7, 7.7]}, "third": {"300 K": [0.044, 0.43, 3.7, 6.3], "600 K": [0.033, 0.32, 2.5, 6.4], "900 K": [0.016, 0.16, 1.3, 5.2]}}, "fermi_level_above_the_conduction_band_bottom_eV": {"300 K": [-0.06, 0.01, 0.12, 0.32], "600 K": [-0.19, -0.06, 0.08, 0.26], "900 K": [-0.37, -0.19, -0.01, 0.2]}, "conductivity_mass_in_electron_masses": {"300 K": [0.59, 0.6, 0.66, 2.4], "600 K": [0.75, 0.76, 0.91, 2.8], "900 K": [1.4, 1.5, 1.7, 3.6]}, "seebeck_mass_in_electron_masses": {"300 K": [0.57, 0.57, 0.56, 1.0], "600 K": [0.61, 0.61, 0.64, 1.0], "900 K": [0.83, 0.84, 0.88, 1.2]}, "highest_power_factor_over_relaxation_time_1e10_W_per_m_K2_s": {"300 K": 3.0, "600 K": 6.7, "900 K": 9.7}, "doping_at_that_power_factor_per_cm3": {"300 K": 3e+19, "600 K": 8e+19, "900 K": 2e+20}, "seebeck_coefficient_at_that_power_factor_microvolt_per_K": {"300 K": -138, "600 K": -160, "900 K": -170}, "gap_of_these_bands_eV": 6.62}, "structure": {"cell": {"a": 6.136, "b": 14.89, "c": 5.551, "beta": 116.04}, "sites": [["Y", "4e", 0, 0.1697, 0.25], ["H", "8f", 0.2478, 0.0847, 0.7638], ["H", "8f", 0.2484, 0.0013, 0.5868], ["P", "4e", 0, 0.6696, 0.25], ["O", "8f", 0.0871, 0.2719, 0.5806], ["O", "8f", 0.2213, 0.0666, 0.5821], ["O", "8f", 0.2243, 0.3873, 0.922]], "relaxed_in": "r²SCAN+rVV10", "starting_structure": "a calculated one from the Materials Project"}, "ground_state": {"method": "r²SCAN+rVV10", "program": "dft", "energy_above_hull_meV_per_atom": 10, "magnetic_order": "none"}, "notes_on_the_results": {"notes": ["The bands have a gap of 6.62 eV, against a gap of 6.62 eV without spin–orbit coupling.", "Within 0.3 eV of their bottom, the conduction bands have minima at Γ (one valley)."]}, "run_times": {"this_property": ["r²SCAN single point (24 atoms, 48 k-points): 7 s on 4 vCPUs (AMD EPYC).", "r²SCAN single point (24 atoms, 192 k-points): 10 s on 16 vCPUs (AMD EPYC).", "r²SCAN single point with band energies (24 atoms, 48 k-points, bands at 98 k-points): 9 s on 16 vCPUs (AMD EPYC).", "r²SCAN single point with band energies (24 atoms, 48 k-points, bands at 15 k-points): 7 s on 4 vCPUs (AMD EPYC).", "r²SCAN+SOC single point with band energies, 3 runs (24 atoms, 48 k-points): from 11 s (bands at 5 k-points) to 34 s (bands at 80 k-points) on 16 vCPUs (AMD EPYC), summing to 68 s.", "BoltzTraP2, band interpolation and Boltzmann transport (24 atoms, 14 bands, 108 irreducible k-points): 6 s on 4 vCPUs (AMD EPYC).", "BoltzTraP2, band interpolation and search for valleys (24 atoms, 14 bands, 108 irreducible k-points): 3 s on 4 vCPUs (AMD EPYC).", "Together these used 25 vCPU-minutes."]}}